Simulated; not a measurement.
{"formula": "Rb2Cu2ThTe4", "space_group": "C2/m", "property": "Bader charges", "method": {"name": "r²SCAN+rVV10, with Bader's analysis of the density", "program": "our DFT code", "known_error": "In our tests on over 100 crystals, our DFT code's and VASP's mean charges of an element differed by 0.01 e in the median, and by about 0.3 e at most, in perchlorates, where our DFT code's match a calculation with all the electrons."}, "notes": ["Sites are numbered by element in the order of the structure's list, and are given only where an element's atoms differ by 0.05 e or more.", "A Bader charge is not an oxidation state: in a salt it's usually smaller, and in an alloy it also counts how the atoms share the space.", "Our own script averages the atoms' charges, and gives any maximum of the density on a bond between two like atoms of a non-metal or metalloid to those atoms.", "The values leave out spin–orbit coupling.", "The remaining notes are on the crystal's structure and ground state.", "r²SCAN+rVV10 puts Cu's and Ag's filled d levels too high, so such a compound's gap is typically 0.6 to 1.1 eV too narrow, and can close."], "values": {"mean_charges_e": {"Rb": 0.78, "Cu": 0.2, "Th": 2.02, "Te": -0.99}, "charges_of_unlike_sites_e": {"Te1": -0.92, "Te2": -1.07}, "mean_basin_volumes_Å3": {"Rb": 29.2, "Cu": 16.5, "Th": 23.3, "Te": 43.2}}, "structure": {"cell": {"a": 16.077, "b": 4.415, "c": 8.565, "beta": 109.03}, "sites": [["Rb", "4i", 0.1383, 0, 0.5613], ["Cu", "4i", 0.3244, 0, 0.0113], ["Th", "2a", 0, 0, 0], ["Te", "4i", 0.2029, 0, 0.1708], ["Te", "4i", 0.4788, 0, 0.2436]], "relaxed_in": "r²SCAN+rVV10", "starting_structure": "a calculated one from the Alexandria database"}, "ground_state": {"method": "r²SCAN+rVV10", "program": "our DFT code", "energy_above_hull_meV_per_atom": 2, "magnetic_order": "none"}, "run_times": {"this_property": ["Our DFT code, r²SCAN+rVV10 single point with Bader charges (9 atoms, 144 k-points): 63 s on 4 vCPUs (Intel Xeon)."]}}